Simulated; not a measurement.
{"series": "Core levels of the products of the adsorption of the compounds MCl4 on bare monoclinic ZrO₂(-111)", "what_changes": "the central atom M", "about": "These values are gathered from the members' own records, and the series may have further members that aren't given here. A pair of members is compared in the methods that have both. The methods disagree on it if two put it in opposite orders, each by more than any stated margin, and it's otherwise too close to tell if one is within that margin. Signs are counted likewise. A percentage is null where the mean size is within the margin. Agreement between methods doesn't show that they're right.", "quantities": [{"quantity": "shift of the named atom's line from the free molecule's, in eV", "methods_and_checks": ["Plane-wave PAW DFT in VASP 6.6.1, as the difference of total energies with and without a core hole, corrected on a surface for the hole's periodic images. Each functional takes the same structure, which r²SCAN+rVV10 in our DFT code relaxed, mostly from a learned potential's proposal. Each element's binding energies are tied to one measured line, so the functionals' agreement on their size shows little, and it's their changes between members that test them. The runs have a frozen core, and on our test molecules r²SCAN's 2p shifts of Al, Si, P and S were on average 6 to 7% larger than all-electron PySCF's, by up to 0.6 eV, and some metals' were off by as large a share or more. A small shift whose initial- and final-state parts nearly cancel can be off by a larger one. A member with unlike atoms of an element gives the sort that its note names. Unless the quantity names an element, that atom can be of another element from one member to the next, as the one that binds comes first. Outside metals each face has its own zero, its vacuum level, so a change of binding energy between faces includes that of their potentials, and spectra wouldn't show it as it stands. Members can differ in their site and coverage, and their own records have the known errors."], "members": [{"member": "SiCl4", "note": "2p3/2 of Si in Cl3Si, bonded to 3 Cl, and to O of the surface; counted from free SiCl4's Si bonded to 4 Cl; its sort is unchecked against measurements", "r²SCAN": -1.41, "HSE06": -1.37, "PBEsol": -1.43}, {"member": "GeCl4", "note": "3d5/2 of Ge in Cl3Ge, bonded to 3 Cl, and to O of the surface; counted from free GeCl4's Ge bonded to 4 Cl; its sort is unchecked against measurements", "r²SCAN": -1.36, "HSE06": -1.28, "PBEsol": -1.39}], "agreement": {"margin": 0.1, "all methods": {"on_each_member's_sign": {"agree": 2, "disagree": 0}, "on_each_pair's_order": {"agree": 0, "disagree": 0, "too_close_to_tell": 1}}, "HSE06 against r²SCAN": {"on_each_member's_sign": {"agree": 2, "disagree": 0}, "on_each_pair's_order": {"agree": 0, "disagree": 0, "too_close_to_tell": 1}, "mean_difference": 0.06, "mean_absolute_difference_as_percent_of_the_mean_size": 4.3, "mean_absolute_difference_in_changes_between_members_as_percent_of_their_mean_size": null}, "PBEsol against r²SCAN": {"on_each_member's_sign": {"agree": 2, "disagree": 0}, "on_each_pair's_order": {"agree": 0, "disagree": 0, "too_close_to_tell": 1}, "mean_difference": -0.025, "mean_absolute_difference_as_percent_of_the_mean_size": 1.8, "mean_absolute_difference_in_changes_between_members_as_percent_of_their_mean_size": null}}}, {"quantity": "Cl 2p3/2 binding energy from the clean face's vacuum level, in eV", "methods_and_checks": ["Plane-wave PAW DFT in VASP 6.6.1, as the difference of total energies with and without a core hole, corrected on a surface for the hole's periodic images. Each functional takes the same structure, which r²SCAN+rVV10 in our DFT code relaxed, mostly from a learned potential's proposal. Each element's binding energies are tied to one measured line, so the functionals' agreement on their size shows little, and it's their changes between members that test them. The runs have a frozen core, and on our test molecules r²SCAN's 2p shifts of Al, Si, P and S were on average 6 to 7% larger than all-electron PySCF's, by up to 0.6 eV, and some metals' were off by as large a share or more. A small shift whose initial- and final-state parts nearly cancel can be off by a larger one. A member with unlike atoms of an element gives the sort that its note names. Unless the quantity names an element, that atom can be of another element from one member to the next, as the one that binds comes first. Outside metals each face has its own zero, its vacuum level, so a change of binding energy between faces includes that of their potentials, and spectra wouldn't show it as it stands. Members can differ in their site and coverage, and their own records have the known errors."], "members": [{"member": "SiCl4", "note": "2p3/2 of Cl, bonded to 2 Zr of the surface; its sort is unchecked against measurements", "r²SCAN": 203.27, "HSE06": 203.28, "PBEsol": 203.34}, {"member": "GeCl4", "note": "2p3/2 of Cl, bonded to 2 Zr of the surface; its sort is unchecked against measurements", "r²SCAN": 203.29, "HSE06": 203.32, "PBEsol": 203.36}], "agreement": {"margin": 0.1, "all methods": {"on_each_member's_sign": {"agree": 2, "disagree": 0}, "on_each_pair's_order": {"agree": 0, "disagree": 0, "too_close_to_tell": 1}}, "HSE06 against r²SCAN": {"on_each_member's_sign": {"agree": 2, "disagree": 0}, "on_each_pair's_order": {"agree": 0, "disagree": 0, "too_close_to_tell": 1}, "mean_difference": 0.02, "mean_absolute_difference_as_percent_of_the_mean_size": 0.0, "mean_absolute_difference_in_changes_between_members_as_percent_of_their_mean_size": null}, "PBEsol against r²SCAN": {"on_each_member's_sign": {"agree": 2, "disagree": 0}, "on_each_pair's_order": {"agree": 0, "disagree": 0, "too_close_to_tell": 1}, "mean_difference": 0.07, "mean_absolute_difference_as_percent_of_the_mean_size": 0.0, "mean_absolute_difference_in_changes_between_members_as_percent_of_their_mean_size": null}}}, {"quantity": "shift from the substrate's own line, of a surface atom that the species has changed, in eV", "methods_and_checks": ["Plane-wave PAW DFT in VASP 6.6.1, as the difference of total energies with and without a core hole, corrected on a surface for the hole's periodic images. Each functional takes the same structure, which r²SCAN+rVV10 in our DFT code relaxed, mostly from a learned potential's proposal. Each element's binding energies are tied to one measured line, so the functionals' agreement on their size shows little, and it's their changes between members that test them. The runs have a frozen core, and on our test molecules r²SCAN's 2p shifts of Al, Si, P and S were on average 6 to 7% larger than all-electron PySCF's, by up to 0.6 eV, and some metals' were off by as large a share or more. A small shift whose initial- and final-state parts nearly cancel can be off by a larger one. A member with unlike atoms of an element gives the sort that its note names. Unless the quantity names an element, that atom can be of another element from one member to the next, as the one that binds comes first. Outside metals each face has its own zero, its vacuum level, so a change of binding energy between faces includes that of their potentials, and spectra wouldn't show it as it stands. Members can differ in their site and coverage, and their own records have the known errors."], "members": [{"member": "SiCl4", "note": "3d5/2 of surface Zr bonded to 6 O, and to Cl of the species; its sort is unchecked against measurements", "r²SCAN": 0.07, "HSE06": 0.07, "PBEsol": 0.05}, {"member": "GeCl4", "note": "3d5/2 of surface Zr bonded to 6 O, and to Cl of the species; its sort is unchecked against measurements", "r²SCAN": 0.06, "HSE06": 0.06, "PBEsol": 0.04}], "agreement": {"margin": 0.1, "all methods": {"on_each_member's_sign": {"agree": 0, "disagree": 0, "too_close_to_tell": 2}, "on_each_pair's_order": {"agree": 0, "disagree": 0, "too_close_to_tell": 1}}, "HSE06 against r²SCAN": {"on_each_member's_sign": {"agree": 0, "disagree": 0, "too_close_to_tell": 2}, "on_each_pair's_order": {"agree": 0, "disagree": 0, "too_close_to_tell": 1}, "mean_difference": 0.0, "mean_absolute_difference_as_percent_of_the_mean_size": null, "mean_absolute_difference_in_changes_between_members_as_percent_of_their_mean_size": null}, "PBEsol against r²SCAN": {"on_each_member's_sign": {"agree": 0, "disagree": 0, "too_close_to_tell": 2}, "on_each_pair's_order": {"agree": 0, "disagree": 0, "too_close_to_tell": 1}, "mean_difference": -0.02, "mean_absolute_difference_as_percent_of_the_mean_size": null, "mean_absolute_difference_in_changes_between_members_as_percent_of_their_mean_size": null}}}]}